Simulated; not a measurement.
{"formula": "NaCuMgSe2", "space_group": "P2/c", "property": "relaxed structure and formation energy", "method": {"name": "r²SCAN", "program": "dft", "known_error": "On compounds other than oxides and halides in our tests, it missed measured formation enthalpies by 0.06 eV per atom and volumes by 1.6% on average. Its competing phases and elements may have used any of our builds. Put on one zero, their energies agreed within 0.13 meV per atom in nine of ten, but about one magnetic run in fifty ended in another state."}, "notes": ["A learned potential took the relaxation's first steps, and DFT finished it. No distortion of lower symmetry was looked for, except any that an order of spins or orbitals brings, so the crystal may be unstable against one.", "The hull is built from a list of measured and predicted phases of these elements, in the same method. Most of those were relaxed by a learned potential and then loosely by DFT, which in a few left the potential's cell as it was.", "In our tests the cohesive energies of 22 transition metals missed by 0.4 eV per atom on average, and a compound carries its elements' errors in proportion.", "The formation energy is relative to bcc Na, fcc Cu, hcp Mg and trigonal Se.", "Our list of phases has no other structure of this formula, so none was compared.", "r²SCAN puts Cu's and Ag's filled d levels too high, so such a compound's gap is typically 0.6 to 1.1 eV too narrow, and can close."], "values": {"formation_energy_eV_per_atom": -0.977, "energy_above_hull_meV_per_atom": 76, "cohesive_energy_eV_per_atom": 3.32, "band_gap_eV": 2.46, "gap_is_direct": false, "least_direct_gap_eV": 2.63, "density_g_per_cm3": 3.79, "volume_Å3_per_atom": 23.56, "magnetic_order": "none", "dimensions_of_bonding": 3, "is_polar": false, "nearest_neighbours_Å": {"Cu–Se": 2.24, "Mg–Se": 2.63, "Na–Se": 2.96}, "neighbours": {"Na": "6 Se (2 at 2.96, 2 at 3.11 and 2 at 3.36 Å) [NaSe₆ octahedron, uneven bonds, angles 72 to 104°]", "Cu": "2 Se at 2.24 Å (180° apart)", "Mg": "4 Se at 2.63 Å [MgSe₄, with angles of 98, 101, 131 and 134°]", "Se": "1 Cu at 2.24 Å, 2 Mg at 2.63 Å and 3 Na (1 at 2.96, 1 at 3.11 and 1 at 3.36 Å)"}, "shortest_distances_of_other_pairs_Å": {"Cu–Mg": 3.07, "Cu–Cu": 3.46, "Mg–Mg": 3.46, "Na–Cu": 3.61, "Na–Mg": 3.79, "Na–Na": 3.9}, "lowest_mixture_of_other_formulas": [{"formula": "Na3Cu4Se4", "space_group": "Pbam", "share_of_atoms": 0.44, "formation_energy_eV_per_atom": -0.692, "structure_is_by_analogy": true}, {"formula": "Na2Mg2Se3", "space_group": "C2/c", "share_of_atoms": 0.28, "formation_energy_eV_per_atom": -1.409, "structure_is_from": "Alexandria"}, {"formula": "MgSe", "space_group": "P6_3mc", "share_of_atoms": 0.24, "formation_energy_eV_per_atom": -1.473, "structure_is_from": "the Materials Project"}, {"formula": "Cu", "share_of_atoms": 0.04}], "energy_above_that_mixture_meV_per_atom": 76}, "structure": {"cell": {"a": 6.791, "b": 5.109, "c": 6.922, "beta": 101.15}, "sites": [["Na", "2e", 0, 0.3238, 0.25], ["Cu", "2b", 0.5, 0.5, 0], ["Mg", "2f", 0.5, 0.9954, 0.25], ["Se", "4g", 0.2489, 0.2072, 0.9545]], "relaxed_in": "r²SCAN", "before_relaxation": {"source": "a calculated one from the Alexandria database", "space_group": "P2/c", "cell": {"a": 6.839, "b": 5.153, "c": 6.977, "beta": 101.09}, "sites": [["Na", "2e", 0, 0.3282, 0.25], ["Cu", "2b", 0.5, 0.5, 0], ["Mg", "2f", 0.5, 0.9966, 0.25], ["Se", "4g", 0.2481, 0.206, 0.9544]]}}, "notes_on_the_results": {"notes": ["Through its 6 Se, Na shares edges with 6 Na and 2 Mg, and corners with 8 Mg. Through its 4 Se, Mg shares edges with 2 Na and 2 Mg, and corners with 8 Na. That count leaves out Cu.", "The MgSe in the mixture lies 11 meV per atom below a measured form, which is in space group Fm-3m (COD 9008673).", "No moments survive from a start with parallel spins.", "The band gap is indirect, from the zone-boundary point k = (0.5, 0, 0) to a point near k = (0, 0.07, 0). The least direct gap lies at a point near k = (0, 0.04, 0). Here k is in the reciprocal axes of the conventional cell."]}, "run_times": {"relaxation_and_ground_state": ["The learned potential PET-MAD, first guess at the structure, which DFT may not use (10 atoms): 18 s on 4 vCPUs (AMD EPYC).", "r²SCAN single point, 2 runs (10 atoms): 26 s (48 k-points, spin-polarised) and 28 s (168 k-points) on 4 vCPUs (Intel Xeon).", "r²SCAN relaxation (10 atoms, 48 k-points, 7 steps): 40 s on 4 vCPUs (Intel Xeon).", "r²SCAN single point with band energies (10 atoms, 48 k-points, bands at 102 k-points): 19 s on 16 vCPUs (Intel Xeon).", "r²SCAN single point with band energies, 3 runs (10 atoms, 48 k-points): from 10 s (bands at 26 k-points) to 24 s (bands at 18 k-points) on 4 vCPUs (Intel Xeon), summing to 47 s.", "Together these used 16 vCPU-minutes."]}}